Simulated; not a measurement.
{"material": "amorphous SiO₂/largely crystalline HfO₂ with an oxide layer of Cs, at 3.6×10¹⁴ cations/cm²", "family": "thinner and thicker dipole layers between amorphous silica and largely crystalline hafnia", "design": {"dopant": "Cs", "codopant": null, "share": 50, "cations": 4}, "added_cations_1e14_per_cm2": {"Cs": 3.63}, "method": "Learned potentials made this structure. NEP89 quenched the two films, and PET-MAD relaxed them, and then, with every mass set to 25 u, melted the middle of the stack at 5000 K, held it at 3200 K for 4.5 ps, cooled it to 1400 K in 9 ps and then to 100 K, and relaxed it. r²SCAN at 500 eV (PAW, Γ point, dipole correction) then relaxed it for up to 12 steps, towards 0.12 eV/Å. Atoms tagged 0 stayed where the potentials put them, and those tagged 2 moved as one body. The undoped stacks' and crystalline oxides' values were calculated beforehand in the DFT code, with the same PAW files. A threshold shift is the vacuum step of a blank, which is the same stack with a layer of HfO₂, less this stack's. The blank's layer has as many cations as this one. What HSE06 adds to the blank is taken from a blank with eight. No cell was tested for whether bonds still join the silica to the hafnia.", "check_against_measurements": "At this dose the method failed its check. With La, Al and Y, mean shifts from the blank were 0.165 V off, where predicting no shift gives 0.166, though the three came out in the measured order. From the stack with no layer, which wasn't the check's zero, they were 0.05 V off. The measured values were interpolated or scaled from other doses, and the other elements and quantities are unchecked at this one. No measured shift was compared for Cs.", "limits": "There is no silicon channel, gate metal or fixed charge, and the layer was put at the interface by hand. The potentials have no explicit long-range electrostatics. PET-MAD's energies favour large dipoles more than r²SCAN's do, so it probably exaggerates differences between layers. The slab's free faces can set its gap. The melt's height is fixed by an assumed volume for each oxide, which the added thickness mostly repeats.", "note": "This is one small glass. Its step scatters from glass to glass by 0.6 to 1.2 V, depending on the layer, so only the mean of many is a prediction. A state's shares are as the DFT code divides it among the atoms, and another division would give other shares.", "zero_of_the_shifts": "The blank only adds HfO₂ to HfO₂, which should shift nothing, yet its vacuum step lies 0.21 ± 0.05 V from that of the stack with no layer, for an unknown cause. So the zero of these shifts is unsure by about that much, and those from the blank were mostly more negative than the measured ones.", "threshold_shift_of_all_cells_V": {"mean": -1.535, "standard_error": 0.116, "cells": 126, "mean_from_the_stack_with_no_layer": -1.317}, "r2SCAN": {"vacuum_step_hafnia_less_silica_eV": -0.923, "slab_gap_eV": 3.523, "highest_filled_state_shares": {"Si": 0.0, "O": 0.92, "Hf": 0.05, "Cs": 0.03}, "lowest_empty_state_shares": {"Si": 0.0, "O": 0.45, "Hf": 0.54, "Cs": 0.0}, "threshold_shift_V": -0.789, "largest_force_left_eV_per_angstrom": 0.106, "dopants": {"Cs": {"effective_coordination_number": 6.19, "oxygen_bond_angstrom": 3.17, "share_of_its_oxygens_on_Si": 0.46, "share_of_its_oxygens_on_Hf": 0.58}}, "Si_O_Si_bridges": 48, "oxygens_on_one_Si": 1, "O_O_bonds": 0}, "structure_from_the_learned_potentials": {"cell_angstrom": [10.5, 10.5, 29.0], "elements": "Si O Si O O O O Si Si Si O Si Si O O O O O Si O O O Si Si O O Si O O Si Si O Si O O O O O Si O O Si O O O O O Si Si O O O O Si Si O O O O O O Si Si O O O O Si O Si O O O Hf Hf O Hf Hf O Hf Hf O O O O O O O O O Hf Hf Hf O O O O O O O Hf Hf Hf Hf O O O O Hf O O O Hf O O Hf O O O O O Hf O O O O O Hf O O O O Hf O Hf Hf Hf Hf O O O O O Hf Cs Cs O O Cs Cs", "tags": "111110010000110110011101010101100001001110000101001011000001110010111011222111211211211111222111121211121212111112122212112122121112111112111221111111", "positions_angstrom": [[6.334, 6.923, 9.718], [0.102, 7.454, 14.065], [1.835, 4.259, 10.642], [3.23, 1.274, 12.249], [7.02, 0.424, 9.59], [4.228, 0.771, 6.127], [3.615, 0.023, 8.481], [10.292, 6.353, 10.282], [8.544, 1.323, 6.243], [1.654, 8.799, 6.747], [7.317, 7.693, 6.224], [6.32, 3.353, 6.279], [7.89, 5.651, 11.827], [7.156, 3.03, 10.297], [10.498, 6.438, 8.668], [6.52, 6.074, 11.086], [8.961, 5.5, 10.606], [3.289, 8.769, 6.578], [4.272, 9.977, 7.096], [6.66, 8.435, 10.109], [0.412, 0.841, 12.313], [7.613, 10.09, 11.961], [1.027, 1.058, 5.958], [5.861, 2.993, 9.314], [3.034, 5.487, 8.144], [4.69, 2.143, 10.087], [7.544, 6.204, 6.867], [10.311, 7.705, 11.197], [8.376, 9.32, 8.107], [4.7, 1.358, 11.52], [7.34, 2.747, 11.904], [3.107, 3.1, 7.253], [0.102, 6.146, 7.088], [7.594, 2.522, 5.694], [7.888, 10.376, 5.827], [8.6, 1.806, 12.258], [9.104, 5.886, 6.56], [1.35, 9.315, 8.289], [1.691, 1.451, 11.617], [9.53, 0.119, 10.272], [0.99, 5.557, 11.024], [2.081, 4.222, 7.788], [1.308, 1.248, 7.564], [0.946, 4.78, 6.781], [2.177, 1.953, 5.18], [1.566, 3.082, 11.68], [8.712, 1.345, 7.887], [6.587, 9.896, 10.771], [7.343, 9.203, 6.827], [6.665, 4.953, 6.286], [5.888, 2.092, 12.398], [1.139, 9.95, 5.7], [5.086, 10.284, 11.283], [4.078, 5.452, 9.368], [8.544, 0.18, 9.011], [5.803, 9.532, 7.219], [6.145, 2.661, 7.757], [0.892, 7.412, 6.439], [7.179, 6.339, 8.445], [7.634, 4.224, 12.571], [1.427, 3.716, 9.177], [9.275, 0.282, 11.942], [2.012, 0.276, 8.675], [4.918, 3.121, 5.442], [3.347, 4.859, 10.696], [10.025, 1.533, 5.598], [1.806, 0.864, 10.124], [9.747, 7.872, 12.753], [5.322, 4.498, 9.124], [3.613, 2.255, 5.953], [4.709, 6.929, 9.493], [9.603, 9.463, 12.94], [2.07, 9.632, 21.971], [9.076, 7.961, 23.101], [0.337, 5.524, 21.493], [0.026, 9.984, 16.071], [9.191, 2.615, 20.907], [5.54, 5.464, 15.728], [9.085, 4.535, 21.999], [0.391, 8.057, 16.02], [5.625, 7.319, 19.174], [7.327, 6.716, 23.229], [7.244, 6.529, 15.443], [7.148, 1.025, 20.651], [5.574, 1.569, 22.676], [7.21, 6.196, 19.523], [9.241, 9.78, 18.542], [3.672, 8.414, 19.046], [2.381, 7.811, 15.843], [5.53, 2.842, 18.877], [3.817, 0.234, 22.508], [7.318, 0.233, 22.52], [5.573, 7.97, 23.095], [1.755, 0.27, 18.3], [3.855, 3.468, 20.66], [8.955, 4.456, 18.19], [2.177, 2.989, 18.797], [3.828, 9.156, 23.811], [1.118, 8.041, 18.072], [9.077, 1.565, 22.692], [0.002, 0.737, 17.631], [2.903, 7.138, 17.601], [2.202, 9.574, 19.779], [3.837, 5.528, 21.492], [4.111, 5.769, 19.485], [2.076, 1.569, 22.674], [4.436, 3.91, 16.588], [2.065, 7.062, 21.295], [8.623, 5.682, 16.569], [3.439, 0.726, 20.569], [9.205, 7.5, 17.25], [6.426, 9.034, 18.707], [2.009, 2.595, 20.886], [5.587, 4.542, 21.988], [0.304, 3.666, 20.337], [0.316, 0.231, 22.518], [5.567, 7.061, 21.289], [3.826, 6.714, 23.232], [4.951, 6.777, 17.239], [0.322, 9.151, 23.82], [7.086, 1.205, 17.297], [7.535, 0.117, 18.858], [7.316, 9.154, 23.82], [8.946, 1.892, 18.941], [2.086, 4.539, 21.99], [0.327, 6.71, 23.238], [7.419, 3.593, 20.399], [7.342, 5.526, 21.491], [0.234, 5.979, 19.495], [0.039, 5.412, 16.275], [2.288, 5.259, 17.618], [5.575, 9.634, 21.959], [7.401, 3.086, 18.055], [4.529, 5.725, 14.206], [0.516, 4.25, 18.041], [9.854, 7.772, 19.264], [5.678, 2.714, 20.977], [2.072, 7.964, 23.1], [7.155, 4.138, 16.399], [0.267, 2.571, 16.954], [0.381, 1.213, 20.74], [9.079, 7.058, 21.293], [9.07, 9.628, 21.974], [3.823, 4.017, 18.429], [7.391, 9.379, 15.07], [2.016, 4.315, 14.465], [0.419, 8.972, 20.343], [8.424, 6.87, 12.766], [4.023, 0.842, 16.501], [3.341, 7.726, 12.611]]}, "structure_after_r2SCAN": {"cell_angstrom": [10.5, 10.5, 29.0], "elements": "Si O Si O O O O Si Si Si O Si Si O O O O O Si O O O Si Si O O Si O O Si Si O Si O O O O O Si O O Si O O O O O Si Si O O O O Si Si O O O O O O Si Si O O O O Si O Si O O O Hf Hf O Hf Hf O Hf Hf O O O O O O O O O Hf Hf Hf O O O O O O O Hf Hf Hf Hf O O O O Hf O O O Hf O O Hf O O O O O Hf O O O O O Hf O O O O Hf O Hf Hf Hf Hf O O O O O Hf Cs Cs O O Cs Cs", "tags": "111110010000110110011101010101100001001110000101001011000001110010111011222111211211211111222111121211121212111112122212112122121112111112111221111111", "positions_angstrom": [[6.337, 6.92, 9.722], [0.187, 7.372, 13.922], [1.826, 4.255, 10.635], [3.242, 1.28, 12.246], [7.023, 0.416, 9.593], [4.228, 0.771, 6.127], [3.615, 0.023, 8.481], [10.278, 6.324, 10.267], [8.544, 1.323, 6.243], [1.654, 8.799, 6.747], [7.317, 7.693, 6.224], [6.32, 3.353, 6.279], [7.892, 5.639, 11.816], [7.156, 3.032, 10.293], [10.498, 6.438, 8.668], [6.519, 6.054, 11.078], [8.954, 5.461, 10.588], [3.289, 8.769, 6.578], [4.272, 9.977, 7.096], [6.672, 8.426, 10.126], [0.426, 0.832, 12.317], [7.622, 10.093, 11.967], [1.027, 1.058, 5.958], [5.861, 2.993, 9.315], [3.034, 5.487, 8.144], [4.692, 2.139, 10.085], [7.544, 6.204, 6.867], [10.294, 7.709, 11.113], [8.376, 9.32, 8.107], [4.712, 1.357, 11.519], [7.354, 2.744, 11.898], [3.107, 3.1, 7.253], [0.102, 6.146, 7.088], [7.594, 2.522, 5.694], [7.888, 10.376, 5.827], [8.619, 1.805, 12.235], [9.104, 5.886, 6.56], [1.35, 9.315, 8.289], [1.701, 1.44, 11.616], [9.536, 0.119, 10.264], [0.97, 5.539, 11.035], [2.081, 4.222, 7.788], [1.308, 1.248, 7.564], [0.946, 4.78, 6.781], [2.177, 1.953, 5.18], [1.568, 3.066, 11.657], [8.712, 1.345, 7.887], [6.598, 9.891, 10.779], [7.343, 9.203, 6.827], [6.665, 4.953, 6.286], [5.898, 2.095, 12.396], [1.139, 9.95, 5.7], [5.102, 10.282, 11.301], [4.079, 5.452, 9.366], [8.544, 0.18, 9.011], [5.803, 9.532, 7.219], [6.145, 2.661, 7.757], [0.892, 7.412, 6.439], [7.179, 6.339, 8.445], [7.646, 4.218, 12.574], [1.423, 3.715, 9.169], [9.289, 0.276, 11.935], [2.012, 0.276, 8.675], [4.918, 3.121, 5.442], [3.336, 4.862, 10.688], [10.025, 1.533, 5.598], [1.815, 0.852, 10.127], [9.778, 7.855, 12.679], [5.317, 4.495, 9.121], [3.613, 2.255, 5.953], [4.714, 6.927, 9.49], [9.62, 9.437, 12.901], [2.276, 9.391, 21.777], [9.282, 7.72, 22.907], [0.542, 5.283, 21.299], [0.199, 9.762, 15.94], [9.393, 2.376, 20.723], [5.726, 5.205, 15.542], [9.291, 4.294, 21.804], [0.542, 7.835, 15.892], [5.816, 7.071, 18.976], [7.532, 6.475, 23.035], [7.421, 6.289, 15.291], [7.352, 0.791, 20.462], [5.78, 1.328, 22.481], [7.403, 5.944, 19.311], [9.442, 9.55, 18.407], [3.88, 8.174, 18.844], [2.539, 7.596, 15.66], [5.736, 2.615, 18.687], [4.023, -0.008, 22.314], [7.524, -0.008, 22.326], [5.779, 7.728, 22.901], [1.942, 0.026, 18.136], [4.056, 3.226, 20.473], [9.16, 4.195, 18.013], [2.38, 2.746, 18.612], [4.034, 8.914, 23.617], [1.314, 7.798, 17.922], [9.282, 1.324, 22.497], [0.19, 0.516, 17.486], [3.088, 6.91, 17.401], [2.409, 9.32, 19.602], [4.042, 5.287, 21.297], [4.317, 5.523, 19.298], [2.281, 1.328, 22.479], [4.608, 3.65, 16.394], [2.271, 6.821, 21.1], [8.797, 5.462, 16.445], [3.66, 0.47, 20.37], [9.363, 7.289, 17.113], [6.627, 8.792, 18.539], [2.214, 2.357, 20.696], [5.792, 4.3, 21.794], [0.508, 3.428, 20.144], [0.521, -0.01, 22.324], [5.773, 6.82, 21.095], [4.032, 6.473, 23.038], [5.13, 6.529, 17.045], [0.528, 8.91, 23.626], [7.298, 0.951, 17.115], [7.73, -0.129, 18.686], [7.522, 8.913, 23.626], [9.149, 1.641, 18.762], [2.291, 4.298, 21.796], [0.532, 6.469, 23.044], [7.622, 3.354, 20.218], [7.547, 5.284, 21.297], [0.421, 5.742, 19.31], [0.222, 5.257, 16.12], [2.49, 5.025, 17.443], [5.781, 9.393, 21.765], [7.604, 2.834, 17.867], [4.694, 5.537, 14.047], [0.717, 4.028, 17.882], [10.059, 7.552, 19.111], [5.877, 2.476, 20.788], [2.278, 7.723, 22.906], [7.348, 3.88, 16.228], [0.453, 2.347, 16.79], [0.586, 0.983, 20.55], [9.285, 6.817, 21.099], [9.276, 9.387, 21.78], [4.019, 3.776, 18.24], [7.407, 9.129, 14.976], [2.224, 3.999, 14.411], [0.62, 8.75, 20.189], [8.433, 6.887, 12.708], [4.227, 0.598, 16.377], [3.344, 7.558, 12.644]]}, "run_times": ["melt and quench of 2 cells with the learned potential PET-MAD, 64 runs (150 atoms): 2,106 to 4,467 s each on 4 vCPUs (AMD EPYC, Intel Xeon).", "r²SCAN relaxation, 127 runs (150 atoms): 109 to 1,030 s each on 16 vCPUs (AMD EPYC, Intel Xeon).", "HSE06 single point, 4 runs (150 atoms): 405 to 669 s each on 16 vCPUs (AMD EPYC, Intel Xeon)."]}